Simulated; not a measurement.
{"formula": "Na5AgBr6", "space_group": "C2/m", "property": "spin–orbit splittings at the band edges", "method": {"name": "r²SCAN with spin–orbit coupling", "program": "dft", "known_error": "In our tests on 11 semiconductors with no atom heavier than tellurium, r²SCAN's split-off energies were typically 5% under the measured ones (in Carrier and Wei, arXiv:cond-mat/0403409), while its gaps are usually too narrow, and its spin splittings have had only one test against measurement (Sakano et al., arXiv:1205.3005)."}, "notes": ["The bands, and so the gap, were made self-consistent with spin–orbit coupling, with no atom moved.", "The crystal has an inversion, which with time reversal keeps every level twofold, so no band's spins are split.", "Coordinates of k are in the reciprocal axes of the conventional cell.", "The remaining notes are on the crystal's structure and ground state.", "r²SCAN+rVV10 puts Cu's and Ag's filled d levels too high, so such a compound's gap is typically 1 to 2 eV too narrow, and can close."], "structure": {"cell": {"a": 7.186, "b": 12.45, "c": 7.185, "beta": 109.44}, "sites": [["Na", "2a", 0, 0, 0], ["Na", "4g", 0, 0.3338, 0], ["Na", "4h", 0, 0.1668, 0.5], ["Ag", "2d", 0, 0.5, 0.5], ["Br", "4i", 0.2525, 0, 0.747], ["Br", "8j", 0.248, 0.3349, 0.7486]], "relaxed_in": "r²SCAN+rVV10", "starting_structure": "a calculated one from the Alexandria database"}, "values": {"r²SCAN_gap_without_the_coupling_eV": 3.56, "r²SCAN_gap_with_the_coupling_eV": 3.53, "valence_top_at": "zone-boundary point k = (0, 1, 0)", "conduction_bottom_at": "Γ", "valence_spin_splitting_meV": 0, "valence_spin_splitting_coefficient_α_eV_Å": 0, "conduction_spin_splitting_meV": 0, "conduction_spin_splitting_coefficient_α_eV_Å": 0}, "ground_state": {"method": "r²SCAN+rVV10", "program": "dft", "energy_above_hull_meV_per_atom": 7, "magnetic_order": "none"}, "notes_on_the_results": {"notes": ["Without the coupling, neither edge is a threefold level that lies clear of the other bands, so no split-off energy is given."]}, "run_times": {"this_property": ["r²SCAN single point, 2 runs (12 atoms): 5 s (36 k-points) and 10 s (135 k-points) on 4 vCPUs (AMD EPYC).", "r²SCAN single point with band energies (12 atoms, 36 k-points, bands at 79 k-points): 7 s on 16 vCPUs (Intel Xeon).", "r²SCAN single point with band energies (12 atoms, 36 k-points, bands at 10 k-points): 6 s on 4 vCPUs (AMD EPYC).", "r²SCAN+SOC single point with band energies (12 atoms, 36 k-points, with a search for the band edges over many further k-points): 11 s on 16 vCPUs (Intel Xeon).", "Together these used 6.2 vCPU-minutes."]}}